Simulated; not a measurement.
{"formula": "C16H10F4O2S2", "space_group": "C2/c", "property": "effective masses", "method": {"name": "r²SCAN+rVV10 without spin–orbit coupling or phonons, as the bare bands' conductivity masses, averaged over each edge's carriers at 300 K", "program": "The DFT code and BoltzTraP2 26.3.1"}, "notes": ["A carrier's mass is the harmonic mean over directions.", "The distance to the next band is the least at one k-point, among the states within 0.1 eV of the edge.", "A density-of-states mass gives the effective density of states at 300 K, and can lie under the conductivity mass where a band isn't parabolic.", "Values are capped at 50 mₑ. A heavier mass is only rough, and the interpolation's noise can make it far too light.", "The remaining notes are on the crystal's structure and ground state.", "In a crystal of molecules, the gap in r²SCAN+rVV10 was typically 35 to 45% narrower than by G₀W₀ in our tests."], "caution": "Some of these results are doubtful; see the notes after them.", "structure": {"cell": {"a": 20.753, "b": 7.914, "c": 9.672, "beta": 111.42}, "sites": [["C", "8f", 0.0328, 0.1192, 0.3028], ["C", "8f", 0.0354, 0.0703, 0.8154], ["C", "8f", 0.064, 0.4597, 0.172], ["C", "8f", 0.0875, 0.235, 0.3791], ["C", "8f", 0.1006, 0.388, 0.3222], ["C", "8f", 0.1393, 0.1941, 0.5176], ["C", "8f", 0.1899, 0.3157, 0.5672], ["C", "8f", 0.2506, 0.3103, 0.7012], ["H", "8f", 0.0083, 0.4702, 0.1457], ["H", "8f", 0.0708, 0.3751, 0.0891], ["H", "8f", 0.0838, 0.4161, 0.66], ["H", "8f", 0.1404, 0.0797, 0.58], ["H", "8f", 0.2472, 0.3007, 0.2276], ["O", "8f", 0.2033, 0.0837, 0.2649], ["S", "8f", 0.1747, 0.4803, 0.4412], ["F", "8f", 0.0327, 0.1359, 0.9437], ["F", "8f", 0.0882, 0.1509, 0.7922]], "relaxed_in": "r²SCAN+rVV10", "starting_structure": "a measured one from the Crystallography Open Database"}, "values": {"electron_mass_mₑ": 10, "electron_masses_by_direction_mₑ": {"at 29° from [101]": 5.2, "at 13° from [10−1]": 13, "along b": 38}, "electron_density_of_states_mass_mₑ": 8.1, "effective_density_of_conduction_states_at_300_K_per_cm3": 5.8e+20, "conduction_bottom_at": "Γ", "distance_to_the_next_conduction_band_eV": 0.0, "hole_mass_mₑ": 4.0, "hole_masses_by_direction_mₑ": {"at 7° from the normal to the bc plane": 1.4, "at 7° from c": 45, "along b": "over 50"}, "hole_density_of_states_mass_mₑ": 9.1, "effective_density_of_valence_states_at_300_K_per_cm3": 6.8e+20, "valence_top_at": "Γ", "distance_to_the_next_valence_band_eV": 0.0}, "ground_state": {"method": "r²SCAN+rVV10", "program": "dft", "energy_above_hull_meV_per_atom": 312, "magnetic_order": "none"}, "notes_on_the_results": {"notes": ["Holes, whose edge lies at Γ: 1.40 mₑ at 7° from the normal to the bc plane, 45.0 at 7° from c and 58 along b, with a harmonic mean of 3.99. Their density-of-states mass, with all bands and valleys, is 9.06 mₑ. At the edge's own wavevector, the next band lies 0.30 eV lower. Among the states within 0.1 eV of the edge, that vertical distance falls to zero.", "A check of the slopes at some points suggests that the interpolation makes the holes about 8% too heavy.", "The remaining notes are on the crystal's structure and ground state.", "Its volume ends 6% smaller than in the measured structure from which it began. The calculation leaves out thermal and zero-point expansion."], "on_the_method": {"known_error": "We have no test on crystals of molecules or on bands as narrow as its electrons' and holes', whose masses depend strongly on the functional, and whose real carriers often hop as small polarons."}}, "run_times": {"this_property": ["r²SCAN+rVV10 single point with band energies, 6 runs (68 atoms, 15 k-points): from 24 s (bands at 31 k-points) to 2.8 min (bands at 320 k-points) on 16 vCPUs, summing to 7.8 min.", "BoltzTraP2, band interpolation and Boltzmann transport (68 atoms, 11 bands, 557 irreducible k-points): 20 s on 4 vCPUs (Intel Xeon).", "Together these used 2.1 vCPU-hours."]}}